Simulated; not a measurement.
{"formula": "Mn2AsTe2", "space_group": "R-3m", "property": "magnetocrystalline anisotropy and orbital moments", "method": {"name": "r²SCAN with spin–orbit coupling, in the projected form, by second variation, summed by tetrahedra", "program": "dft", "known_error": "On 20 ferromagnetic metals in our tests, given their measured structures and orders, it had the measured easy direction for 16 and the anisotropy constant within a factor of two for 10, but another order can reverse its sign. r²SCAN has no unique form for spins that can tilt. On 60 random magnets with small cells, in the DFT code but with smearing, older PAW data and coarser k-meshes, the spin–orbit part in its multicollinear form, which we trust less, differed from the projected form's by a median of 21%, and had the other sign for 6. In the projected form, second variation came within 10% of self-consistent runs for 56 of the 58 of those that had both."}, "notes": ["These values belong to the calculated collinear order, which may well not be the real one, and another order would have others.", "The anisotropy is for 0 K, and includes the dipolar energy. We haven't tested the orbital moments against measurements.", "The remaining notes are on the crystal's structure and ground state.", "r²SCAN+rVV10 can give a metal moments that are too large, or that the real one lacks, and can choose the wrong order.", "r²SCAN's large moments on Mn made several metals' volumes over 5% too large in our tests."], "caution": "Some of these results are doubtful; see the notes after them.", "values": {"anisotropy_constant_MJ_per_m3": 0.25, "anisotropy_energy_meV_per_magnetic_atom": 0.088, "easy_axis": "c", "direction_is_clear_of_the_k_point_error": false, "spin_magnetisation_T": 0.73, "orbital_moments_μB": {"spins along c": {"Mn": 0.038, "Te": 0.044}, "spins along a": {"Mn": 0.039, "Te": 0.041}}}, "structure": {"cell": {"a": 3.801, "c": 27.44}, "sites": [["Mn", "6c", 0, 0, 0.3863], ["As", "3a", 0, 0, 0], ["Te", "6c", 0, 0, 0.2228]], "relaxed_in": "r²SCAN+rVV10", "starting_structure": "a calculated one from the Alexandria database"}, "ground_state": {"method": "r²SCAN+rVV10", "program": "dft", "energy_above_hull_meV_per_atom": 68, "magnetic_order": "ferromagnetic"}, "notes_on_the_results": {"notes": ["Spin–orbit coupling is added to the collinear state by second variation. In r²SCAN the spin moments within atomic spheres are Mn 3.84, As −0.20, Te −0.19 μB.", "The easy axis comes out as c. Spins at right angles to it, along a, cost 0.088 meV per magnetic atom more, so K = 0.245 MJ/m³, to within about 0.123 from the k-points and how they are summed. K is too near its error, so which direction is easier isn't settled.", "In meV per magnetic atom, the energy along a less that along c is made of +0.124 from spin–orbit coupling in second variation with smearing, +0.005 from removing the smearing and −0.041 from the dipolar fields between the atoms (without a sample's shape). Half the change in each element's spin–orbit energy is Mn −0.004, As +0.101, Te +0.119. That splits what two elements cause together equally between them, and would add up to the first part if second order were exact. Here the shares add up to +0.216, which is far from it, so they are at best a rough guide to which element causes the anisotropy.", "Orbital moments are means over a site's atoms, projected on orthogonalised (Löwdin) atomic orbitals, in second variation, and positive where parallel to the atom's spin.", "The anisotropy field 2|K|/M would be 0.84 T and the hardness 0.76, but no field, magnetic hardness or energy product is given as a value, since K's sign isn't settled.", "The dipolar part is summed over the spin density of the run without spin–orbit coupling. It leaves out each atom's field on itself, taking an atom to be all the points that lie nearest to it.", "In its projected form, r²SCAN sees the spin density only along the direction that is being tested, so a tilt of the spins away from that direction has no exchange field.", "By the DFT code's own check, second variation's spin–orbit part may be off even in sign, through terms of higher order in the coupling or too coarse a k-mesh.", "The finest k-mesh has 11,664 points. The directions' energies are summed on it by tetrahedra, which have no smearing but converge more slowly with the k-mesh. The density, the spin and orbital moments and the elements' shares have a Gaussian smearing of 0.1 eV. The PAW data and the cutoff, of 528 eV, are the defaults of the DFT code."]}, "run_times": {"this_property": ["r²SCAN single point (5 atoms, 432 k-points, spin-polarised): 14 s on 4 vCPUs (Intel Xeon).", "NumPy and SciPy, dipolar sum over the spin density: 4 s on 4 vCPUs (Intel Xeon).", "r²SCAN single point with force-theorem magnetic anisotropy, continued from the converged state, 2 runs (5 atoms, 432 k-points, spin-polarised): 2.1 min (3,456-point k-mesh for the non-self-consistent bands) and 4.5 min (11,664-point k-mesh for the non-self-consistent bands) on 4 vCPUs (Intel Xeon).", "Together these used 28 vCPU-minutes."]}}